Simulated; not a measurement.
{"formula": "Ba2BiTaO6", "space_group": "C2/m", "property": "electronic permittivity and Born charges", "method": {"name": "HSE06 perturbation theory, with the ions held, on the structure from r²SCAN", "program": "dft", "known_error": "In our tests of HSE06 on 19 crystals without moments, the electronic permittivity was typically 2% from the measured one, and at worst 35% too low."}, "notes": ["The indices and the reflectance, at normal incidence, hold well below the gap and above the vibrations, and the polarisability is by Clausius and Mossotti's relation. A single permittivity is a mean over directions, and the single index and the reflectance follow from the mean electronic permittivity. The principal indices are listed lowest first, and the birefringence is their spread.", "Tensors have x along a and y in the plane of a and b, and a Born tensor is that of the atom at its site's listed position, with a row for each direction of the field. An element's sites are numbered in the structure's order.", "The structure's stability wasn't tested in HSE06.", "The values leave out spin–orbit coupling.", "The remaining notes are on the crystal's structure and ground state.", "With spin–orbit coupling a gap in r²SCAN is usually too narrow, so it needn't be nearer the real one than the gap without."], "values": {"electronic_permittivity": 4.82, "refractive_index": 2.2, "principal_refractive_indices": [2.19, 2.193, 2.206], "birefringence": 0.016, "reflectance_below_the_gap": 0.14, "electronic_polarisability_Å3_per_formula_unit": 21.1, "electronic_permittivity_tensor": [[4.82, 0, -0.02], [0, 4.8, 0], [-0.02, 0, 4.86]], "born_charges_e": [{"site": "Ba", "mean": 2.74, "tensor": [[2.71, 0, -0.1], [0, 2.71, 0], [-0.09, 0, 2.79]]}, {"site": "Bi", "mean": 5.34, "tensor": [[5.29, 0, -0.36], [0, 5.13, 0], [0.3, 0, 5.59]]}, {"site": "Ta", "mean": 7.75, "tensor": [[7.83, 0, 0.43], [0, 7.73, 0], [-0.36, 0, 7.67]]}, {"site": "O1", "mean": -3.1, "tensor": [[-4.26, 0, -1.81], [0, -1.69, 0], [-1.79, 0, -3.36]]}, {"site": "O2", "mean": -3.09, "tensor": [[-2.51, 1.19, 0.94], [1.19, -3.73, -1.6], [0.95, -1.51, -3.03]]}]}, "structure": {"cell": {"a": 10.462, "b": 6.046, "c": 6.11, "beta": 125.29}, "sites": [["Ba", "4i", 0.2488, 0, 0.7442], ["Bi", "2a", 0, 0, 0], ["Ta", "2d", 0, 0.5, 0.5], ["O", "4i", 0.2712, 0, 0.2073], ["O", "8j", 0.0347, 0.2678, 0.3073]], "relaxed_in": "r²SCAN", "starting_structure": "a calculated one from the Materials Project"}, "ground_state": {"method": "r²SCAN", "program": "dft", "energy_above_hull_meV_per_atom": 10, "magnetic_order": "none"}, "notes_on_the_results": {"notes": ["The remaining notes are on the crystal's structure and ground state.", "Without spin–orbit coupling, a wide gap in r²SCAN of an oxide of Bi is typically within about 10% of the measured edge of absorption."]}, "run_times": {"this_property": ["HSE06 single point (10 atoms, 3×3×3 k-mesh): 9 s on 16 vCPUs (AMD EPYC).", "HSE06 DFPT permittivity and Born charges with their ground state (10 atoms, 3×3×3 k-mesh, 4×4×4 k-mesh for the field's response in a reduced basis, 2×2×2 k-mesh for the exact exchange in that response): 12 min on 16 vCPUs (AMD EPYC).", "Together these used 3.3 vCPU-hours."]}}